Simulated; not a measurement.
{"formula": "BaLa2Cr2TiO9", "space_group": "Cmmm", "property": "surface energy and band edges", "of": {"face": "(1 3 0)", "terminations": ["BaLa1.5O3 (out of BaLa2O3), with Cr2TiO6 at 1.95 Å beneath it as cut", "0.5 La (out of BaLa2O3), with Cr2TiO6 at 1.91 Å beneath it as cut"]}, "method": {"name": "r²SCAN+U (U = 1 eV on Cr and 1.4 eV on Ti) on a slab", "program": "dft"}, "notes": ["The cut shares one plane's atoms unevenly between the two sides, and a face that ends in a whole plane can have very different values.", "The cut breaks 21.7 La–O (2.57 to 2.83 Å), 8.7 Ba–O (2.79 to 2.88 Å), 4.3 Cr–O (1.95 to 1.98 Å) and 2.2 Ti–O (1.95 Å) bonds per nm², for the two new faces together.", "The slab's two sides differ, so its energy and stress are their means, and any pair of numbers is in the order of the terminations.", "With a U, the d or f electrons at a face may have several states, and no other was sought.", "The slab is bare and stoichiometric. A learned potential (PET-OMat) chose its cut.", "The remaining notes are on the crystal's structure and ground state.", "In our tests on oxides, the gap in r²SCAN with a U missed measured ones by 0.5 eV on average, and was about as often too wide as too narrow.", "r²SCAN+U can choose the wrong magnetic order, or give one to a crystal that really has none."], "caution": "Some of these results are doubtful; see the notes after them.", "values": {"mean_surface_energy_J_per_m2": null, "ionisation_energy_eV": null, "electron_affinity_eV": null}, "structure": {"cell": {"a": 5.571, "b": 16.546, "c": 3.916}, "sites": [["Ba", "2a", 0, 0, 0], ["La", "4i", 0, 0.329, 0], ["Cr", "4j", 0, 0.1672, 0.5], ["Ti", "2c", 0.5, 0, 0.5], ["O", "2b", 0.5, 0, 0], ["O", "4f", 0.25, 0.25, 0.5], ["O", "4i", 0, 0.1738, 0], ["O", "8q", 0.2375, 0.4135, 0.5]], "relaxed_in": "r²SCAN+U (U = 1 eV on Cr and 1.4 eV on Ti)", "starting_structure": "a calculated one from the Materials Project", "slab": {"atoms": 150, "thickness_A": 19.6, "surface_cell": {"a": 7.83, "b": 11.76, "gamma": 90.0}}}, "ground_state": {"method": "r²SCAN+U", "program": "dft", "energy_above_hull_meV_per_atom": 19, "magnetic_order": "antiferromagnetic"}, "notes_on_the_results": {"notes": ["As cut, the slab has an electric field inside, from a polar cut or from charge that passes between its sides, and it wasn't relaxed. Another termination of this face needn't have one. Such a field tilts a slab's levels, and makes its energy depend on its thickness. So its figures are unreliable, and none is given as a value."], "on_the_method": {"known_error": "None applies, since it gives no value."}}, "run_times": {"this_property": ["The learned potential PET-OMat, first guess at the structure, which DFT may not use (30 atoms): 11 s on 4 vCPUs (AMD EPYC).", "The learned potential PET-OMat, screening and relaxations of candidate slabs, 8 runs: from 11 s (at most 96 atoms) to 8.4 min (at most 200 atoms, 7 faces) on 16 vCPUs, summing to 25 min.", "r²SCAN+U single point, 26 runs (spin-polarised): from 13 s (30 atoms, 42 k-points) to 27 min (90 atoms, 100 k-points, cell with vacuum) on 16 vCPUs, summing to 2.1 h.", "r²SCAN+U single point, 5 runs (spin-polarised, cell with vacuum): from 21 min (150 atoms, 30 k-points) to 50 min (180 atoms, 28 k-points) on 32 vCPUs (AMD EPYC), summing to 2.7 h.", "r²SCAN+U relaxation in a fixed cell, 6 runs (spin-polarised, cell with vacuum): from 98 s (60 atoms, 6 k-points, 8 steps) to 12 min (180 atoms, 4 k-points, 8 steps) on 16 vCPUs (AMD EPYC), summing to 25 min.", "r²SCAN+U single point with band energies, 4 runs (spin-polarised): from 15 s (30 atoms, 36 k-points, bands at 1 k-point) to 19 min (180 atoms, 6 k-points, bands at 17 k-points, cell with vacuum) on 16 vCPUs (AMD EPYC), summing to 27 min.", "HSE06 single point with band energies (30 atoms, 36 k-points, bands at 1 k-point, spin-polarised): 91 s on 16 vCPUs (AMD EPYC).", "HSE06 single point, 3 runs (spin-polarised, cell with vacuum): from 2.7 min (60 atoms, 4 k-points) to 6.1 min (120 atoms, 2 k-points) on 16 vCPUs (AMD EPYC), summing to 12 min.", "Together these used 144 vCPU-hours.", "These runs were for 8 cuts of its faces together."]}}